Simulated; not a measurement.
{"formula": "Ni2TiO4", "space_group": "Fd-3m", "property": "surface energy and band edges", "of": {"face": "(1 0 0)", "termination": "half a plane of Ni2O4, with Ti at 1.06 Å beneath it as cut"}, "method": {"name": "r²SCAN+U (U = 2.4 eV on Ni and 1.4 eV on Ti) on a slab, with HSE06 for the band edges that are marked so", "program": "dft", "known_error": "Magnets with a gap are untested, and on ten faces of other crystals ionisation energies were on average 0.8 eV too low in r²SCAN and 0.4 eV off in HSE06, and up to 1.7 and 1.1 too low. No slab in those tests had a U."}, "notes": ["The slab was started in the crystal's magnetic order, and no other was tried at the face.", "The band edges are the crystal's own, and leave out the face's states in the gap.", "The moments are sizes, for each element's outermost atoms, however deep those lie. Each is within a sphere whose radius is about 0.4 of its atom's shortest bond, so a change in that bond at the face changes the value by that alone.", "The cut leaves half of one plane on each side, and a face that ends in a whole plane can have very different values.", "The cut breaks 28.7 Ni–O (2.07 Å) bonds per nm², for the two new faces together.", "With a U, the d or f electrons at a face may have several states, and no other was sought.", "The slab is bare and stoichiometric. A learned potential (PET-OMat) chose its cut and starting positions, from which r²SCAN+U relaxed it, with its middle held. A reconstruction may have been missed.", "The remaining notes are on the crystal's structure and ground state.", "In our tests on oxides of divalent Mn or Ni, the gap in r²SCAN with a U was mostly too narrow, by up to 1.8 eV.", "r²SCAN+U can choose the wrong magnetic order, or give one to a crystal that really has none."], "structure": {"origin_choice": 2, "cell": {"a": 8.352}, "sites": [["Ni", "16c", 0, 0, 0], ["Ti", "8b", 0.375, 0.375, 0.375], ["O", "32e", 0.2477, 0.2477, 0.2477]], "relaxed_in": "r²SCAN+U (U = 2.4 eV on Ni and 1.4 eV on Ti)", "starting_structure": "a calculated one from the Alexandria database", "slab": {"atoms": 70, "thickness_A": 20.9, "surface_cell": {"a": 5.91, "b": 5.91, "gamma": 90.0}}}, "values": {"surface_energy_J_per_m2": 1.55, "ionisation_energy_eV": 7.01, "electron_affinity_eV": 4.1, "ionisation_energy_hse06_eV": 7.68, "electron_affinity_hse06_eV": 3.74, "gap_at_face_eV": 2.56, "filled_surface_states_above_valence_top_eV": 0.11, "empty_surface_states_below_conduction_bottom_eV": 0.24, "tensile_surface_stress_averaged_over_directions_N_per_m": -0.5, "outer_atoms_move_out_from_slab_middle_A": {"Ni": -0.15, "O": 0.1}, "moment_within_spheres_of_topmost_atoms_μB": {"Ni": 1.54}, "their_moment_within_spheres_in_the_crystal_μB": {"Ni": 1.69}}, "ground_state": {"method": "r²SCAN+U", "program": "dft", "energy_above_hull_meV_per_atom": 3, "magnetic_order": "ferromagnetic"}, "notes_on_the_results": {"notes": ["The remaining notes are on the crystal's structure and ground state.", "The gap depends on the magnetic order: on the k-points of the final runs in r²SCAN+U, an order with opposed spins at +0.7 meV per Ni has a gap about 0.3 eV wider than the given order's."]}, "run_times": {"this_property": ["The learned potential PET-OMat, first guess at the structure, which DFT may not use (14 atoms): 7 s on 4 vCPUs (Intel Xeon).", "The learned potential PET-OMat, screening and relaxations of candidate slabs, 4 runs: from 98 s (at most 96 atoms, 1 face) to 5.3 min (at most 96 atoms, 7 faces) on 16 vCPUs, summing to 13 min.", "r²SCAN+U relaxation in a fixed cell, 8 runs (spin-polarised, cell with vacuum): from 45 s (42 atoms, 9 k-points, 6 steps) to 5.5 min (140 atoms, 6 k-points, 5 steps) on 16 vCPUs (AMD EPYC), summing to 19 min.", "r²SCAN+U single point, 12 runs (spin-polarised, cell with vacuum): from 26 s (42 atoms, 9 k-points) to 5.4 min (140 atoms, 8 k-points) on 16 vCPUs (AMD EPYC), summing to 21 min.", "r²SCAN+U single point, 3 runs (spin-polarised): from 12 s (14 atoms, 108 k-points) to 20 s (28 atoms, 40 k-points) on 4 vCPUs (AMD EPYC), summing to 51 s.", "r²SCAN+U single point with band energies, 4 runs (spin-polarised, cell with vacuum): from 4.1 min (70 atoms, 16 k-points, bands at 28 k-points) to 12 min (140 atoms, 8 k-points, bands at 18 k-points) on 16 vCPUs (AMD EPYC), summing to 26 min.", "r²SCAN+U single point with band energies (14 atoms, 4×4×4 k-mesh, bands at 1 k-point, spin-polarised): 8 s on 4 vCPUs (AMD EPYC).", "HSE06 single point (14 atoms, 4×4×4 k-mesh, spin-polarised): 14 s on 16 vCPUs (AMD EPYC).", "HSE06 single point, 3 runs (spin-polarised, cell with vacuum): from 34 min (42 atoms, 9 k-points) to 2.0 h (56 atoms, 6 k-points) on 16 vCPUs (AMD EPYC), summing to 4.1 h.", "HSE06 single point, unfinished (84 atoms, 6 k-points, spin-polarised, cell with vacuum): 5.0 h on 32 vCPUs (AMD EPYC).", "Together these used 246 vCPU-hours.", "These runs were for 4 cuts of its faces together."]}}